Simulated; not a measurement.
{"property": "adsorption energy", "adsorbate": "InMe2(dmp)", "adsorbate_name": "(3-dimethylaminopropyl)dimethylindium", "adsorbate_formula": "C7H18InN", "surface": "bare Cu(111)", "series": ["Adsorption of compounds of In on bare Cu(111), changing the ligands", "Adsorption of InMe2(dmp) on the metals, nitrides and oxides that meet in selective deposition, changing the surface"], "definition": "The energy of the slab with one adsorbate, less those of the relaxed clean slab and the free adsorbate, so that a negative one means binding. It has no zero-point, thermal or spin–orbit term.", "method": "Plane-wave PAW DFT in our DFT code, with a dipole correction and Gaussian smearing of 0.2 eV, extrapolated to none. r²SCAN+rVV10 relaxed the slabs at a cutoff of 570 eV with a shifted 2×2 mesh, and their energies are single points with a shifted 4×4 mesh. rev-vdW-DF2 and vdW-DF2 each relaxed the lowest structure and its references again, with no search of its own (so a looser form may be lower in it) and with the slab scaled to its own lattice, at 510 eV (570 for vdW-DF2). VASP 6.6.1 repeated the main single points at 600 eV, from two starts of the spins and with a free moment. Its slabs had real-space projectors, and each of their starts began with a rough run in RPBE. The free adsorbate is in a box, at Γ with 0.01 eV of smearing, relaxed from a conformer that the learned potential OrbMol chose. Our DFT code's cutoffs are the middle of a smooth edge, and its single points have its search for lower electronic states. The slab's runs have no spin.", "slab": "The slab was cut from the bulk crystal, with 4 atomic layers. The lowest 2 are held at the bulk's places. Its cell has 64 Cu, and one adsorbate on one side, which is 1.14 per nm².", "search": "The learned potential PET-MAD with D3 and another learned potential proposed poses from 240 starts and 48 further moves. DFT took a few steps in 13 trials, and went on to relax 6. The search was for the whole molecule, and didn't look for its reactions, whose products may lie much lower. Starts were put in contact, so a barrier may lie between the gas and a structure here.", "known_errors": "Against 16 measured energies of NH₃ and small organic molecules on Cu, Ag, Au and Pt, r²SCAN+rVV10 failed our check. It missed them by 0.22 eV on average (31% of their mean), always binding too strongly, and changes between like cases by 0.22 eV (42%). The other methods' errors in the energies were 11% in rev-vdW-DF2, 34% in vdW-DF2 and 55% in RPBE (4 cases). None of those adsorbates had In. Against the RPA on its own structures, on Cu, Ru, Mo and TiN, r²SCAN+rVV10 bound molecules more strongly by 0.42 eV on average (44%, in 38 cases), and atoms and radicals by 0.45 eV (12%, in 17). rev-vdW-DF2 did so by 21% and 13%. In 70 random cases, two searches that were at least as thorough as this one differed by over 0.05 eV in five (by up to 1.2 eV, or about 50%), and in a sixth only one of them found a minimum with the molecule whole. So a lower structure is missed in a few per cent or more. In 25 cases, 1.3 to 2 times the area moved the energy by 0.02 eV on average (1%), and 0.19 at most. On ten metallic faces two more held layers moved CO's and O's energies by 0.06 eV on average (2%), and by 0.13 at most.", "doubts": ["Some of these results are doubtful; see the notes after them."], "adsorption_energy_eV": {"r²SCAN+rVV10": -1.39, "rev-vdW-DF2": -0.99, "vdW-DF2": -0.59, "r²SCAN+rVV10 in VASP": -1.41}, "agreement": "The 3 functionals agree on the sign. They span 0.80 eV, or 58% of r²SCAN+rVV10's value.", "lower_product_from_another_start": {"about": "So in r²SCAN+rVV10 the whole adsorbate is at best metastable. The barrier to this wasn't calculated and may be high, and other products may lie lower.", "binding": "It is split into C6H15InN (bonded to the surface's Cu) and CH3 (bonded to the surface's Cu). Within the adsorbate 1 In–C and 1 In–N bonds opened.", "energy_from_the_same_zero_eV": {"r²SCAN+rVV10": -1.94, "rev-vdW-DF2": -1.38, "vdW-DF2": -0.64}}, "in_r²SCAN+rVV10": {"geometry": {"about": "A bond here is a distance within 0.4 Å of the sum of two covalent radii, or 0.3 Å with H.", "binding": "Its In is bonded to 3 Cu of the surface; its N is bonded to 1 Cu of the surface. Within the adsorbate 1 In–N bond opened.", "bonds_to_the_surface": {"adsorbate In (which had bonds to 3 C and 1 N) to surface Cu": {"ang": [2.8, 2.82, 2.9], "bond_index_ICOBI": [0.22, 0.21, 0.17]}, "adsorbate N (which had bonds to 3 C and 1 In) to surface Cu": {"ang": [2.2], "bond_index_ICOBI": [0.18]}}, "height_of_its_lowest_In_over_the_outermost_Cu_ang": 2.44, "its_most_changed_bonds_free_and_adsorbed_ang": {"In–N": [[2.411, 5.459]], "In–C": [[2.184, 2.236], [2.203, 2.237], [2.183, 2.21]], "C–H": [[1.095, 1.116], [1.088, 1.1], [1.099, 1.09], [1.09, 1.099]]}, "largest_move_in_the_slab_but_for_H_ang": {"Cu": 0.25}, "shortest_distance_to_its_periodic_images_ang": 2.06}, "parts_of_the_energy_eV": {"straining_the_slab": 0.15, "straining_the_adsorbate": 1.47, "between_its_periodic_images_without_the_slab": -0.06, "joining_the_two_in_those_shapes": -2.95}, "rVV10's_term_within_the_whole_eV": -0.96, "bader_charges_e": {"net_on_the_adsorbate's_atoms": -0.17, "at_its_closest_bonds_before_and_after": {"adsorbate In (which had bonds to 3 C and 1 N)": [1.26, 1.05], "adsorbate N (which had bonds to 3 C and 1 In)": [-1.07, -1.02], "surface Cu": [-0.03, -0.06]}}, "dipole_of_the_free_adsorbate_debye": 3.37, "work_function_clean_and_covered_eV": [4.93, 4.06], "d_band_centre_of_the_clean_site_from_the_fermi_level_eV": {"Cu": -2.6}, "other_relaxed_structures": [{"binding": "Its In is bonded to 3 Cu of the surface; its N is bonded to 1 Cu of the surface. Within the adsorbate 1 In–N bond opened.", "closest_bonds": ["adsorbate In (which had bonds to 3 C and 1 N) to surface Cu, 2.83 Å", "adsorbate In (which had bonds to 3 C and 1 N) to surface Cu, 2.88 Å"], "energy_from_the_same_zero_eV": -1.27}, {"binding": "Its H is near enough to the surface's Cu for a long or partial bond.", "closest_bonds": ["adsorbate H (which had bonds to 1 C) to surface Cu, 2.07 Å"], "energy_from_the_same_zero_eV": -0.93}], "structure": {"about": "In Å, from the slab's nearest atom, with z along the outward normal.", "cell_ang": [[10.07, 0.0, 0.0], [-5.035, 8.721, 0.0], [0.0, 0.0, 27.0]], "adsorbate": ["In -2.54 1.63 2.46", "C -2.75 -0.51 3.05", "H -3.14 -0.50 4.08", "H -1.77 -0.99 3.05", "H -3.41 -1.13 2.44", "C -4.03 3.08 3.23", "H -4.93 3.18 2.62", "H -4.32 2.77 4.24", "H -3.55 4.06 3.28", "C -0.45 2.11 3.09", "C 0.37 0.84 2.99", "C 1.87 1.03 3.08", "N 2.64 -0.09 2.46", "C 4.04 0.07 2.85", "C 2.18 -1.39 2.99", "H -0.01 2.92 2.49", "H -0.52 2.47 4.12", "H 0.03 0.12 3.74", "H 0.17 0.34 2.01", "H 2.18 1.94 2.56", "H 2.18 1.12 4.13", "H 4.64 -0.72 2.39", "H 4.16 0.01 3.94", "H 4.42 1.04 2.51", "H 2.21 -1.38 4.09", "H 2.84 -2.18 2.63", "H 1.16 -1.61 2.66"], "nearest_atoms_of_the_slab": ["Cu 0.00 0.00 0.00", "Cu 2.53 -0.01 0.27", "Cu 5.05 0.00 -0.03", "Cu -3.77 -2.18 0.00", "Cu 1.25 -2.19 -0.01", "Cu 1.28 2.21 -0.03", "Cu -3.77 2.20 0.01", "Cu -2.51 0.02 0.05", "Cu 3.80 -2.20 -0.01", "Cu -1.26 2.20 0.01", "Cu 3.78 2.21 -0.02", "Cu -5.03 4.38 0.01", "Cu 0.01 4.38 0.00", "Cu -1.25 -2.17 0.01", "Cu 2.53 -4.35 0.01", "Cu 2.53 4.38 0.01"]}}, "as_the_other_functionals_relaxed_it": {"rev-vdW-DF2": {"lattice_longer_by_percent": 1.3, "bond_from_its_In_to_Cu_ang": 2.86}, "vdW-DF2": {"lattice_longer_by_percent": 5.4, "binding": "Its N is near enough to the surface's Cu for a long or partial bond. Within the adsorbate 1 In–N bond opened.", "distance_from_its_N_to_Cu_ang": 2.43}}, "orbital_levels_from_the_vacuum_eV": {"about": "An empty level within 1.2 eV of the vacuum is left out.", "r²SCAN+rVV10": {"free_adsorbate": {"highest_filled": -5.24}}}, "notes_on_the_results": {"doubts": ["It counts as whole, but has 1 In–N bond stretched by over 18%, and so has gone part of the way to a reaction."]}, "runs_below": "They are those on the slab with its adsorbate, and any that ran out of memory. The references' had like inputs, and are left out with their warnings. The first steps were stopped after six on purpose, which our DFT code can call a failure.", "run_times": ["relaxations with a learned potential, and not DFT (91 atoms): 48 s on one shared H100.", "search for poses with the learned potential PET-MAD-S 1.6.0 and D3 (91 atoms): 1,453 s on 16 vCPUs (AMD EPYC).", "r²SCAN+rVV10 first steps from several poses in our DFT code, 4 runs (91 atoms): 532 to 1,031 s each on 8 vCPUs (AMD EPYC).", "r²SCAN+rVV10 relaxation in our DFT code, 6 runs (91 atoms): 76 to 895 s each on 8 vCPUs (AMD EPYC).", "r²SCAN+rVV10 single point in our DFT code, 4 runs (91 atoms): 395 to 850 s each on 16 vCPUs (AMD EPYC).", "rev-vdW-DF2 relaxation in our DFT code, 2 runs (91 atoms): 376 to 580 s each on 8 vCPUs (AMD EPYC, Intel Xeon).", "rev-vdW-DF2 single point in our DFT code, 2 runs (91 atoms): 65 to 94 s each on 16 vCPUs (AMD EPYC).", "vdW-DF2 relaxation in our DFT code, 2 runs (91 atoms): 463 to 638 s each on 8 vCPUs (AMD EPYC, Intel Xeon).", "vdW-DF2 single point in our DFT code, 2 runs (91 atoms): 124 to 135 s each on 16 vCPUs (AMD EPYC)."]}